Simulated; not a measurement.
{"formula": "MgCdTi2O6", "space_group": "R3", "property": "refractive index and optical absorption", "method": {"name": "r²SCAN by independent particles, moved to HSE06's gap, without excitons, local fields, phonons or spin–orbit coupling", "program": "dft", "known_error": "In our tests on 54 crystals with direct gaps over 1.2 eV, it missed the refractive index measured below the gap by 3% on average, while Abbe numbers were about a quarter too high, and absorption near the edge was often only half the measured."}, "notes": ["The onsets share the error of HSE06's gap. In our tests on 35 oxides of early transition metals to which it gave over 4 eV, HSE06's gap was always wider than the measured one, mostly an edge of absorption, by 1.0 eV on average.", "Coordinates of k are in the reciprocal axes of the conventional cell.", "The remaining notes are on the crystal's structure and ground state.", "In a wide-gap oxide of Ti, V, Nb, Ta, Mo or W, the gap in r²SCAN is typically 0 to 15% below the measured edge of absorption, by our tests."], "structure": {"cell": {"a": 5.163, "c": 14.255}, "sites": [["Mg", "3a", 0, 0, 0], ["Cd", "3a", 0, 0, 0.2787], ["Ti", "3a", 0, 0, 0.4959], ["Ti", "3a", 0, 0, 0.7899], ["O", "9b", 0.0108, 0.3579, 0.0694], ["O", "9b", 0.0724, 0.7228, 0.5575]], "relaxed_in": "r²SCAN", "starting_structure": "a calculated one, made by putting other elements into a structure from the Materials Project or the Crystallography Open Database and relaxing it with the learned potential PET-OMat"}, "values": {"refractive_index_at_long_wavelengths": 2.12, "electronic_permittivity": 4.5, "refractive_index_at_589_nm": 2.18, "refractive_index_at_589_nm_by_polarisation": {"across c": 2.23, "along c": 2.07}, "birefringence_at_long_wavelengths": 0.147, "birefringence_at_589_nm": 0.163, "abbe_number": 27, "onset_of_direct_absorption_at_1_per_μm_eV": 5.02, "onset_above_band_gap_eV": 0.18, "onset_of_direct_absorption_at_10_per_μm_eV": 5.17, "direct_absorption_at_589_nm_per_μm": 0, "efficiency_of_an_ideal_solar_cell_0.5_μm_thick_by_direct_absorption_percent": 0.0}, "ground_state": {"method": "r²SCAN", "program": "dft", "energy_above_hull_meV_per_atom": 10, "magnetic_order": "none"}, "notes_on_the_results": {"notes": ["Every transition is moved up by 1.21 eV, which makes the least direct gap 5.00 eV, as in HSE06. The band gap in HSE06 is 4.84 eV, and without phonons nothing is absorbed between the two.", "The transition across r²SCAN's least direct gap, at a point near k = (0.01, 0.45, 0.5), is weak: its Kane energy 2|p|²/m is 0.07 eV, as a mean over polarisations (0.08 across c and 0.05 along c). The first transition at that point whose mean Kane energy is 1 eV or more lies 2.75 eV higher.", "Up to 12 eV, the mean ε₂, smoothed by 0.1 eV, has peaks of 7.1 at 6.1 eV and 8.5 at 8.6 eV."]}, "run_times": {"this_property": ["HSE06 single point with band energies (10 atoms, 4×4×4 k-mesh, bands at 4 k-points): 11 s on 16 vCPUs (AMD EPYC).", "r²SCAN single point with independent-particle optics (10 atoms, 196 k-points, 82 bands, k·p interpolation between the k-points): 49 s on 4 vCPUs (Intel Xeon).", "r²SCAN single point with independent-particle optics (10 atoms, 196 k-points, 1 k-point for the optics, 27 empty bands): 19 s on 4 vCPUs (Intel Xeon).", "Together these used 7.5 vCPU-minutes."]}}